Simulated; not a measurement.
{"formula": "ScHf2Co4Ge4", "space_group": "Immm", "property": "magnetic moments under pressure", "method": {"name": "r²SCAN, from cells of slightly less and more volume with the shape and atoms relaxed, at 0 K", "program": "dft", "known_error": "In our tests of r²SCAN on three strongly magnetic metals, the net moment's fall with pressure was within 12% of the measured one in two of them, but three times too small in YFe₂, and in 29 crystals whose d ln m/d ln V was 1 or more, another meta-GGA found no magnetic order in half, and typically differed by a factor of two in the rest."}, "notes": ["The values leave out spin–orbit coupling.", "The remaining notes are on the crystal's structure and ground state.", "r²SCAN can give a metal moments that are too large, or that the real one lacks, and can choose the wrong order."], "structure": {"cell": {"a": 3.842, "b": 6.583, "c": 12.841}, "sites": [["Sc", "2a", 0, 0, 0], ["Hf", "4j", 0.5, 0, 0.3698], ["Co", "8l", 0, 0.2997, 0.3234], ["Ge", "4h", 0, 0.1962, 0.5], ["Ge", "4i", 0, 0, 0.2152]], "relaxed_in": "r²SCAN", "starting_structure": "a calculated one from the Open Quantum Materials Database"}, "values": {"log_moment_slope_with_log_volume": 4.06, "hydrostatic_bulk_modulus_GPa": 149}, "ground_state": {"method": "r²SCAN", "program": "dft", "energy_above_hull_meV_per_atom": 0, "magnetic_order": "antiferromagnetic"}, "notes_on_the_results": {"notes": ["With 2% less and more volume (steps of 0.02 in ln V), and the shape and atoms relaxed, in the same magnetic order, the pressure changes by +3.11 and −2.83 GPa, which is a bulk modulus of 149 GPa. Each 1% of volume changes a by 0.37%, b by 0.31% and c by 0.32%.", "The integral of the spin density's size, which is 0.42 μB per atom, changes by −8.41% when squeezed and by +7.81% when stretched, so d ln m/d ln V is 4.06."]}, "run_times": {"this_property": ["r²SCAN relaxation in a fixed cell, 9 runs (22 atoms, 288 k-points, spin-polarised): from 2.2 min (2 steps) to 6.5 min (3 steps) on 16 vCPUs, summing to 31 min."]}}